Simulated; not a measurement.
{"formula": "NaWF6", "space_group": "C2/m", "property": "band gap", "method": {"name": "HSE06, without phonons or spin–orbit coupling", "program": "dft", "known_error": "In our one test on a magnet of a 4d or 5d metal HSE06's gap was about 2 eV wider than the measured one, and in 44 magnetic insulators of 3d metals it missed by 0.7 eV on average."}, "notes": ["Those differ slightly, which adds to the error of any difference between the runs, and can by itself fail a check.", "The least direct gap is taken within one spin.", "HSE06's band edges were sought on its k-mesh, at points where the ground state's bands lie at or near their edges, and where its own levels pointed to a narrower gap. So a place that symmetry doesn't fix is usually taken from those bands, and is only rough.", "Spin–orbit coupling, which is left out, may change this gap.", "An atomic sphere holds only a third to three quarters of a 4d or 5d ion's spin.", "Coordinates of k are in the reciprocal axes of the conventional cell.", "The remaining notes are on the crystal's structure and ground state.", "The gap in r²SCAN+U may be too narrow, but a U on Mo or W can also open a gap in a crystal that is really a metal.", "The magnetic orders were compared without spin–orbit coupling, which is strong on W, and can change which is lowest.", "r²SCAN+U can choose the wrong magnetic order, or give one to a crystal that really has none.", "A U can give moments to a compound with one d electron that really has none, as it does the metal SrVO₃, and VO₂, whose ions really pair.", "With a U, an order of the d orbitals can distort a crystal far more than it really does."], "caution": "The crystal's structure or ground state is in some doubt; see the notes after the results.", "values": {"band_gap_eV": 2.1, "gap_type": "indirect", "valence_top_at": "near k = (0, 0.42, 0.5)", "conduction_bottom_at": "Γ", "least_direct_gap_eV": 2.15, "least_direct_gap_at": "zone-boundary point k = (0.5, 0.5, −0.5)", "band_gap_with_spin_orbit_eV": null, "sizes_of_the_largest_moments_within_atomic_spheres_μB": {"W": 0.45}}, "structure": {"cell": {"a": 9.595, "b": 6, "c": 5.571, "beta": 122.66}, "sites": [["Na", "2a", 0, 0, 0], ["W", "2d", 0, 0.5, 0.5], ["F", "4i", 0.2698, 0, 0.362], ["F", "8j", 0.0479, 0.2701, 0.7679]], "relaxed_in": "r²SCAN+U (U = 3 eV on W)", "starting_structure": "a calculated one, made by putting other elements into a structure from the Materials Project or the Crystallography Open Database and relaxing it with the learned potential PET-OMat"}, "ground_state": {"method": "r²SCAN+U", "program": "dft", "energy_above_hull_meV_per_atom": 0, "band_gap_eV": 2.05, "band_gap_with_spin_orbit_eV": 1.92, "magnetic_order": "ferromagnetic", "kind_of_order_is_decided_in_this_method": false}, "notes_on_the_results": {"notes": ["Both edges belong to the majority spin.", "HSE06 with spin–orbit coupling isn't set up here for magnets. The change that the coupling makes in r²SCAN+U would leave a gap of 1.97 eV, but what it does to this partly filled shell there needn't hold in HSE06.", "The remaining notes are on the crystal's structure and ground state.", "The crystal's relaxation moved far from the starting structure.", "The crystal's relaxation began in space group Fm-3m with 8 atoms in the primitive cell, and didn't keep that symmetry.", "The magnetic order is undecided, since the lowest states are too close to rank with confidence."]}, "run_times": {"this_property": ["HSE06 single point with band energies (8 atoms, 60 k-points, bands at 5 k-points, spin-polarised): 29 s on 16 vCPUs (AMD EPYC).", "PBEsol+U single point, 2 runs (8 atoms, 3×3×3 k-mesh, spin-polarised): 5 to 7 s each on 4 vCPUs (Intel Xeon).", "PBEsol+U search for the lowest filling of the orbitals (8 atoms, 3×3×3 k-mesh, spin-polarised, light settings): 24 s on 4 vCPUs (AMD EPYC).", "HSE06 single point with band energies (8 atoms, 60 k-points, bands at 5 k-points, spin-polarised): 77 s on 16 vCPUs (AMD EPYC).", "Together these used 31 vCPU-minutes."]}}